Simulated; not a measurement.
{"formula": "CaFe2Al", "space_group": "Pmma", "property": "electric field gradients and quadrupole couplings", "method": {"name": "r²SCAN", "program": "dft", "known_error": "In our tests on 74 crystals, none a known magnet or with a U, 83 quadrupole couplings lay typically 10% from the measured ones, but small ones can be far off, and in four salts with nearly degenerate d orbitals Fe's Mössbauer splittings were mostly 1.6 to 3 times too large."}, "notes": ["The gradients are for atoms at rest. Vzz is the tensor's principal value of largest size. A coupling is the size of eQVzz/h, for the isotope's tabulated quadrupole moment Q (Stone, IAEA, INDC(NDS)-0833, 2021). A site's number counts its element's sites in the structure's order.", "The gradients are those of the magnetic state, whose order, uneven filling of the orbitals or slight distortion can give a site a gradient or an asymmetry that the structure's symmetry forbids. Where it makes a site's atoms differ, the largest is given. An NQR line leaves out the hyperfine field of that order, which would split it.", "The remaining notes are on the crystal's structure and ground state.", "r²SCAN puts the magnetic metals Cr, Fe and Co too low in energy beside many of their compounds, so one that has been made can seem unstable, most of all where that element is among its competing phases.", "r²SCAN can give a metal moments that are too large, or that the real one lacks, and can choose the wrong order."], "caution": "Some of these results are doubtful; see the notes after them.", "structure": {"cell": {"a": 5.186, "b": 3.956, "c": 7.146}, "sites": [["Ca", "2e", 0.25, 0, 0.3202], ["Fe", "2b", 0, 0.5, 0], ["Fe", "2e", 0.25, 0, 0.9086], ["Al", "2f", 0.25, 0.5, 0.6871]], "relaxed_in": "r²SCAN", "starting_structure": "a calculated one from the Alexandria database"}, "values": {"sites": {"Ca": {"Vzz_1e21_V_per_m2": 1.15, "asymmetry": 0.41, "isotope": "43Ca", "quadrupole_coupling_size_MHz": 1.13, "highest_NQR_line_MHz": 0.238}, "Fe1": {"Vzz_1e21_V_per_m2": 7.35, "asymmetry": 0.79}, "Fe2": {"Vzz_1e21_V_per_m2": 7.47, "asymmetry": 0.99}, "Al": {"Vzz_1e21_V_per_m2": 1.58, "asymmetry": 0.31, "Vzz_axis": "along a", "isotope": "27Al", "quadrupole_coupling_size_MHz": 5.6, "highest_NQR_line_MHz": 1.65}}}, "ground_state": {"method": "r²SCAN", "program": "dft", "energy_above_hull_meV_per_atom": 142, "magnetic_order": "ferromagnetic"}, "notes_on_the_results": {"notes": ["By Löwdin's projections, Al's p orbital along the axis of Vzz holds 0.83 electrons, and the two across it 0.88 each on average. These counts move charge from anions to cations, so they compare only between sites with like neighbours, and to about 0.03 electron. In our tests an imbalance of under 0.2 electron followed the gradient poorly.", "At Ca, Fe1 and Fe2, a coarser mesh of k-points may change the gradient by up to a quarter, or by 0.04 × 10²¹ V/m² where it is small.", "Where the asymmetry is near 1, Vzz's sign and axis say little."]}, "run_times": {"this_property": ["r²SCAN single point with electric field gradients, 2 runs (8 atoms, spin-polarised): 46 s (1,296 k-points) and 63 s (2,640 k-points) on 16 vCPUs (AMD EPYC).", "r²SCAN single point (8 atoms, 660 k-points, spin-polarised): 32 s on 16 vCPUs (Intel Xeon).", "Together these used 38 vCPU-minutes."]}}